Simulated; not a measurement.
{"formula": "HfPTe", "space_group": "Immm", "property": "Bader charges", "method": {"name": "r²SCAN, with Bader's analysis of the density", "program": "our DFT code", "known_error": "In our tests on over 100 crystals, our DFT code's and VASP's mean charges of an element differed by 0.01 e in the median, and by about 0.3 e at most, in perchlorates, where our DFT code's match a calculation with all the electrons."}, "notes": ["A Bader charge is not an oxidation state: in a salt it's usually smaller, and in an alloy it also counts how the atoms share the space.", "Our own script averages the atoms' charges, and gives any maximum of the density on a bond between two like atoms of a non-metal or metalloid to those atoms.", "Electrons between the atoms, as in an electride, count as an atom's unless the density has a maximum there.", "The values leave out spin–orbit coupling."], "structure": {"cell": {"a": 3.657, "b": 5.662, "c": 13.133}, "sites": [["Hf", "4i", 0, 0, 0.3781], ["P", "4g", 0, 0.3025, 0], ["Te", "4j", 0.5, 0, 0.2021]], "relaxed_in": "r²SCAN", "starting_structure": "a calculated one from the Alexandria database"}, "values": {"mean_charges_e": {"Hf": 1.77, "P": -0.97, "Te": -0.8}, "mean_basin_volumes_Å3": {"Hf": 13.7, "P": 23.1, "Te": 31.2}}, "ground_state": {"method": "r²SCAN", "program": "our DFT code", "energy_above_hull_meV_per_atom": 47, "magnetic_order": "none"}, "notes_on_the_results": {"notes": ["The remaining notes are on the crystal's structure and ground state.", "Spin–orbit coupling takes the ground state's density of states at the Fermi level from 0.07 to 0.05 per eV per atom."]}, "run_times": {"this_property": ["Our DFT code, r²SCAN single point with Bader charges (6 atoms, 800 k-points): 28 s on 4 vCPUs (Intel Xeon)."]}}